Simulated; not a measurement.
{"formula": "BaCdGaF7", "space_group": "C2/c", "property": "orbital make-up of the electronic states", "method": {"name": "r²SCAN, with Löwdin's projections of the states", "program": "our DFT code", "known_error": "In our tests on 61 crystals, our DFT code and VASP agreed within 0.05 eV on a centre and 1 point on a share nine times in ten, but another choice of orbitals often changes a share by 10 to 60% of itself, and typically moves a centre by 0.1 eV, or by 0.3 for an early metal's d and 0.7 for a metal's p."}, "notes": ["Our DFT code projects the states on free atoms' orbitals, made orthogonal by Löwdin's method, and our own script averages over energy, so counts and shares are approximate.", "A shell's centre is the mean energy of the middle 80% of its filled states, over all its element's atoms, and its marks are the means around their 10% and 90% points. Its count includes its share of the bonds, so a formally empty shell has one too.", "What a shell has below the lowest energy that is counted, as in the 2s bands of N, O and F, is left out, so its count can be short.", "In our tests against measurement (in arXiv:1505.05245 and arXiv:2007.11150), r²SCAN put the d states of Zn and Cd 1.6 to 3.2 eV too high.", "Energies are from the valence-band top, and states are counted down to −12 eV, or −17 for Ba 5p, Cd 4d and Ga 4s. A shell may have gaps between its marks, so its centre is a mean and needn't be a level. Weight in a distant band can pull a mark far out, and the centre too.", "The shares of the highest filled and the lowest empty state are means over any states that are degenerate with them. Those within 0.3 eV can differ, since a flatter band nearby can outweigh that state.", "The empty d shell of Ba is projected on for the shares, and not for the counts.", "The d shell of Ba is wide enough to take in part of the neighbours' states, so its weight in the filled states can be too high.", "These states are calculated without spin–orbit coupling, which would split Ba 5p.", "The remaining notes are on the crystal's structure and ground state.", "The gap of a halide in r²SCAN is typically 25 to 35% too narrow, by our tests."], "caution": "Some of these results are doubtful; see the notes after them.", "values": {"filled_shells": {"Ba 5p": {"electrons_per_atom": 5.9, "centre_eV": -8.79, "lower_mark_eV": -8.9, "upper_mark_eV": -7.8}, "Cd 4d": {"electrons_per_atom": 10.0, "centre_eV": -4.6, "lower_mark_eV": -5.3, "upper_mark_eV": -2.0}, "Ga 4s": {"electrons_per_atom": 0.4, "centre_eV": -5.15, "lower_mark_eV": -5.6, "upper_mark_eV": -4.1}, "Ga 4p": {"electrons_per_atom": 0.6, "centre_eV": -3.19, "lower_mark_eV": -5.0, "upper_mark_eV": -2.0}, "F 2p": {"electrons_per_atom": 5.7, "centre_eV": -1.76, "lower_mark_eV": -4.1, "upper_mark_eV": -0.6}}, "shares_within_0.3_eV_of_the_valence_band_top_percent": {"F 2p": 78, "Cd 4d": 19, "the rest": 2}, "shares_within_0.3_eV_of_the_conduction_band_bottom_percent": {"Ga 4s": 9, "F 2p": 9, "Ga 4p": 1, "the rest": 81}, "shares_of_the_highest_filled_state_percent": {"F 2p": 80, "Cd 4d": 17, "the rest": 2}, "shares_of_the_lowest_empty_state_percent": {"Ga 4s": 9, "F 2p": 7, "the rest": 83}}, "structure": {"cell": {"a": 13.893, "b": 5.349, "c": 14.967, "beta": 91.69}, "sites": [["Ba", "8f", 0.1915, 0.464, 0.1241], ["Cd", "4a", 0, 0, 0], ["Cd", "4e", 0, 0.955, 0.25], ["Ga", "8f", 0.1224, 0.4879, 0.875], ["F", "8f", 0.0043, 0.3845, 0.6526], ["F", "8f", 0.0611, 0.1058, 0.1287], ["F", "8f", 0.089, 0.342, 0.4802], ["F", "8f", 0.1223, 0.2332, 0.2995], ["F", "8f", 0.1364, 0.196, 0.9507], ["F", "8f", 0.1607, 0.2785, 0.7777], ["F", "8f", 0.248, 0.0503, 0.595]], "relaxed_in": "r²SCAN", "starting_structure": "a measured one from the Crystallography Open Database"}, "ground_state": {"method": "r²SCAN", "program": "our DFT code", "energy_above_hull_meV_per_atom": 1, "magnetic_order": "none"}, "notes_on_the_results": {"notes": ["The highest energy at which Ba 5p holds most of the states is −8.65 eV, and the next band begins 2.95 eV above that.", "The rest of the states lies in shells that aren't named, such as most elements' outer s, or in no orbital, as between the atoms. At the conduction-band bottom it is so large that the named shells are a poor description. Most metals' empty p shells aren't projected on, so their neighbours' counts and shares take in part of that weight."]}, "run_times": {"this_property": ["Our DFT code, r²SCAN single point with density of states, 2 runs (40 atoms, 75 k-points, 484-point k-mesh for the density of states): 1.9 to 2.0 min each on 16 vCPUs (AMD EPYC).", "Of these, the runs added for the analysis of the shells (methods run: r²SCAN) used 30 vCPU-minutes.", "Of these, the runs added for the analysis of the band edges (methods run: r²SCAN) used 33 vCPU-minutes.", "A calculation may also rest on runs that weren't added for it."]}}